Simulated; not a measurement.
{"formula": "NaRh2SiP", "space_group": "I4mm", "property": "band gap", "method": {"name": "HSE06, without phonons or spin–orbit coupling", "program": "dft", "known_error": "In our tests HSE06 closed several narrow gaps, of up to 0.3 eV, and an optical one of 0.75 eV. A zero can also be false where the real crystal has a lower symmetry."}, "values": {"band_gap_eV": 0.0}, "structure": {"cell": {"a": 4.001, "c": 9.789}, "sites": [["Na", "2a", 0, 0, 0], ["Rh", "4b", 0, 0.5, 0.2465], ["Si", "2a", 0, 0, 0.3767], ["P", "2a", 0, 0, 0.623]], "relaxed_in": "r²SCAN", "starting_structure": "a calculated one from the Open Quantum Materials Database"}, "ground_state": {"method": "r²SCAN", "program": "dft", "energy_above_hull_meV_per_atom": 0, "band_gap_eV": 0.0, "magnetic_order": "none"}, "run_times": {"this_property": ["HSE06 single point with band energies (5 atoms, 243 k-points, bands at 5 k-points): 19 s on 16 vCPUs (Intel Xeon)."]}}